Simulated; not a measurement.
{"formula": "Cu2In2TeS3", "space_group": "C2", "property": "point defect", "of": {"defect": "N on Te's site"}, "method": {"name": "r²SCAN supercell at one k-point, searched from several starting structures in PBEsol, corrected for its size, and set against HSE06's band edges", "program": "VASP 6.6.1, with our DFT code for the band edges and the permittivity, and pydefect 0.10.1 for the correction", "known_error": "Twenty-four acceptors' levels were 0.26 eV from measured ones on average, and mostly too deep; formation energies were 0.5 eV off for Schottky and Frenkel pairs, nearly all in halides, and a like calculation of neutral oxygen vacancies was 0.8 eV off."}, "notes": ["N₂ is taken as no richer than at 1000 K and 1 bar, and all else is at 0 K.", "Only the nearest neighbours are listed, so longer bonds may be left out.", "The remaining notes are on the crystal's structure and ground state.", "r²SCAN puts Cu's and Ag's filled d levels too high, so such a compound's gap is typically 0.6 to 1.1 eV too narrow, and can close."], "caution": "Some of these results are doubtful; see the notes after them.", "structure": {"cell": {"a": 12.778, "b": 5.715, "c": 5.678, "beta": 116.22}, "sites": [["Cu", "4c", 0.1382, 0, 0.415], ["In", "4c", 0.1297, 0.4597, 0.8648], ["Te", "2a", 0, 0.7695, 0], ["S", "2b", 0, 0.1974, 0.5], ["S", "4c", 0.2498, 0.7282, 0.7255]], "relaxed_in": "r²SCAN", "starting_structure": "a calculated one from the Open Quantum Materials Database"}, "values": {"host_band_gap_eV": 1.04, "stable_charges": [0, -1], "transition_levels": [{"charges": "0/-1", "above_valence_band_eV": 0.04, "below_conduction_band_eV": 1.0, "kind": "shallow acceptor"}], "formation_energy_with_fermi_level_at_valence_band_top_eV": {"0": 3.22, "-1": 3.26}, "formation_energy_with_fermi_level_in_mid_gap_eV": 2.74, "growth_for_these_energies": {"favours_the_defect": "most", "chemical_potentials_from_elements_at_0_K_eV": {"N": -1.03, "Te": -0.51}, "in_equilibrium_with": ["the phases into which the crystal would decompose, in its place", "elemental Cu", "N₂ gas at 1000 K and 1 bar", "solid CuInTe₂ from the Materials Project", "solid InTe (structure by analogy)"]}}, "ground_state": {"method": "r²SCAN", "program": "our DFT code", "energy_above_hull_meV_per_atom": 29, "magnetic_order": "none"}, "notes_on_the_results": {"notes": ["Charges from +1 to −1 were calculated, in a supercell of 48 atoms whose images lie 10.7 Å apart. There, at one mean-value k-point, away from Γ, VASP relaxed seven defect structures with PBEsol, and then, with r²SCAN, the best at each charge that the defect held. A relaxation stops, often at its first step in the second functional, once it is predicted to gain under 4 meV more in the first or 8 meV in the second, and that gain is counted. One that runs out of steps may have up to 50 meV left. The size correction (after Kumagai and Oba) uses a static permittivity of 11.4 to 12.5 by axis, from our DFT code's perturbation theory with r²SCAN. That functional gives this crystal a direct gap of only 0.34 eV, so the permittivity is a rough one, from a coarse k-mesh that avoids the points of high symmetry.", "Aligned by the mean electrostatic potential, HSE06's valence-band top lies 0.59 eV below r²SCAN's, and its conduction-band bottom 0.10 eV above r²SCAN's, whose gap is 0.35 eV with the supercell's settings. These values leave out spin–orbit coupling, which narrows the ground state's gap by 0.02 eV. Unless it is said below, a deep level stays put while those edges move, so its depth changes by that edge's shift.", "The level (0/−1) is shallow: no deeper state of its hole was found by a search that began in PBEsol, and a hydrogen-like model with a calculated band mass of 0.48 free-electron masses binds it by roughly 0.045 eV.", "At a charge of −1, it has 2 Cu at 1.99 Å and 2 In at 2.13 Å, where Te had 2 Cu at 2.59 Å and 2 In at 2.76 Å, and 2 Cu atoms have moved 0.7 Å towards the defect's site.", "These energies put the crystal 29 meV per atom above its competing phases of other formulas, which is within the functional's error, so it is taken as level with them, which narrows the chemical potentials' range or fixes them."]}, "run_times": {"this_property": ["Our DFT code, r²SCAN single point (8 atoms, 48 k-points): 7 s on 4 vCPUs (Intel Xeon 6975P-C).", "Our DFT code, HSE06 single point (8 atoms, 75 k-points): 71 s on 16 vCPUs (AMD EPYC).", "Our DFT code, r²SCAN single point with band energies (8 atoms, 5×5×5 k-mesh, bands at 4 k-points): 12 s on 4 vCPUs (AMD EPYC).", "Our DFT code, r²SCAN DFPT permittivity and Born charges with their ground state (8 atoms, 48 k-points): 5.6 min on 4 vCPUs (Intel Xeon 6975P-C).", "Our DFT code, r²SCAN DFPT Γ-point phonons with their ground state (8 atoms, 48 k-points): 58 min on 4 vCPUs (Intel Xeon 6975P-C).", "pydefect, finite-size charge corrections, 6 runs: 2 to 3 s each on 4 vCPUs (Intel Xeon), summing to 14 s.", "Its runs, timed or not, include those on the perfect crystal, and any on an element, but not those behind its hull of competing phases."]}}